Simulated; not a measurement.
{"formula": "NaCdPSe4", "space_group": "I-4", "property": "orbital make-up of the electronic states", "method": {"name": "r²SCAN+rVV10, with Löwdin's projections of the states", "program": "our DFT code", "known_error": "In our tests on 61 crystals, our DFT code and VASP agreed within 0.05 eV on a centre and 1 point on a share nine times in ten, but another choice of orbitals often changes a share by 10 to 60% of itself, and typically moves a centre by 0.1 eV, or by 0.3 for an early metal's d and 0.7 for a metal's p."}, "notes": ["Our DFT code projects the states on free atoms' orbitals, made orthogonal by Löwdin's method, and our own script averages over energy, so counts and shares are approximate.", "A shell's centre is the mean energy of the middle 80% of its filled states, over all its element's atoms, and its marks are the means around their 10% and 90% points. Its count includes its share of the bonds, so a formally empty shell has one too.", "In our tests against measurement (in arXiv:1505.05245 and arXiv:2007.11150), r²SCAN put the d states of Zn and Cd 1.6 to 3.2 eV too high.", "Energies are from the valence-band top, and states are counted down to −17 eV. A shell may have gaps between its marks, so its centre is a mean and needn't be a level. Weight in a distant band can pull a mark far out, and the centre too.", "The shares of the highest filled and the lowest empty state are means over any states that are degenerate with them. Those within 0.3 eV can differ, since a flatter band nearby can outweigh that state.", "The rest of the states lies in shells that aren't named, such as most elements' outer s, or in no orbital, as between the atoms. Most metals' empty p shells aren't projected on, so their neighbours' counts and shares take in part of that weight.", "These states are calculated without spin–orbit coupling, which would split Se 4p.", "The remaining notes are on the crystal's structure and ground state.", "The gap in r²SCAN+rVV10 is typically 20 to 30% too narrow, by our tests."], "values": {"filled_shells": {"Cd 4d": {"electrons_per_atom": 10.0, "centre_eV": -7.76, "lower_mark_eV": -8.1, "upper_mark_eV": -7.4}, "P 3p": {"electrons_per_atom": 2.9, "centre_eV": null, "lower_mark_eV": null, "upper_mark_eV": -3.7}, "Se 4p": {"electrons_per_atom": 4.7, "centre_eV": -1.82, "lower_mark_eV": -5.3, "upper_mark_eV": -0.3}}, "shares_within_0.3_eV_of_the_valence_band_top_percent": {"Se 4p": 96, "Cd 4d": 1, "the rest": 2}, "shares_within_0.3_eV_of_the_conduction_band_bottom_percent": {"Se 4p": 61, "P 3p": 1, "the rest": 38}, "shares_of_the_highest_filled_state_percent": {"Se 4p": 97, "Cd 4d": 2, "the rest": 1}, "shares_of_the_lowest_empty_state_percent": {"Se 4p": 63, "Cd 4d": 1, "the rest": 36}}, "structure": {"cell": {"a": 6.683, "c": 9.314}, "sites": [["Na", "2a", 0, 0, 0], ["Cd", "2b", 0, 0, 0.5], ["P", "2c", 0, 0.5, 0.25], ["Se", "8g", 0.1968, 0.2817, 0.3598]], "relaxed_in": "r²SCAN+rVV10", "starting_structure": "a calculated one from the Alexandria database"}, "ground_state": {"method": "r²SCAN+rVV10", "program": "our DFT code", "energy_above_hull_meV_per_atom": 81, "magnetic_order": "none"}, "notes_on_the_results": {"notes": ["Part of P 3p lies far down, among the s bands, which pull its lower mark down to −12.7 eV, and can pull its centre too, which comes out at −6.25 eV, so neither is given as a value."]}, "run_times": {"this_property": ["Our DFT code, r²SCAN+rVV10 single point with density of states (7 atoms, 6×6×6 k-mesh, 12×12×12 k-mesh for the density of states): 54 s on 16 vCPUs (Intel Xeon)."]}}